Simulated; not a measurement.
{"formula": "CsAlF4", "space_group": "P-62m", "property": "lattice thermal conductivity", "of": {"temperature_K": 300}, "method": {"name": "the phonons' Boltzmann equation with three-phonon, four-phonon and isotope scattering, and wave-like tunnelling between branches, on forces from r²SCAN", "program": "The DFT code, phono3py 4.13 and FourPhonon 1.3, with our own scripts for the force constants", "known_error": "In our test of r²SCAN near 300 K on 7 crystals with such strongly damped phonons, it was typically a factor of 1.4 from the measured value, and mostly too low."}, "notes": ["The conductivity is a mean over directions, for the perfect lattice as it is at 0 K, whether or not that survives to this temperature.", "The force constants were fitted to the forces in 78 randomly displaced supercells, with Born charges found by perturbation theory with r²SCAN.", "The strongest bonds set the cubic forces' share, which says little of a loosely held atom.", "The carriers' medians are weighted by the heat that each mode carries, and that of the free path needn't be the product of the other two. These medians follow whichever modes still carry the heat, so more scattering can raise them.", "The carriers' speed along a direction is only its part that way, and the figures that name no direction are of the mean.", "Branches are counted from the lowest at each wavevector.", "The phonons' mesh has 375 wavevectors, and a listed mode's share of the heat is that of all its equivalent wavevectors together. The modes nearest Γ also stand for the longer waves that the mesh misses, so their shares, and those of the lowest frequencies, depend on the mesh.", "Tunnelling between branches is in the conductivity, and is left out of the shares of the heat and of the medians.", "Wavevectors q are in the reciprocal axes of the conventional cell.", "The remaining notes are on the crystal's structure and ground state.", "The gap of a halide in r²SCAN is typically 25 to 35% too narrow, by our tests."], "caution": "Some of these results are doubtful; see the notes after them.", "values": {"conductivity_W_per_m_K": 1.8, "conductivity_by_axis_W_per_m_K": {"a": 0.59, "b": 0.59, "c": 4.2}, "isotopically_pure_conductivity_W_per_m_K": 1.8, "conductivity_in_100_nm_grains_W_per_m_K": 1.7, "conductivity_by_axis_within_one_100_nm_grain_W_per_m_K": {"a": 0.51, "b": 0.51, "c": 4.0}, "frequency_below_which_heat_is_carried_in_100_nm_grains_cm-1": {"50%": 177, "90%": 416}, "percent_of_heat_by_the_lowest_three_branches_in_100_nm_grains": 21, "lattice_thermal_diffusivity_mm2_per_s": 0.85, "isochoric_heat_capacity_MJ_per_m3_K": 2.11, "heat_carriers": {"median_free_path_nm": 3.1, "median_speed_km_per_s": 2.2, "median_lifetime_ps": 1.1, "percent_of_heat_capacity_that_carries_half_the_heat": 5.9}, "heat_carriers_along_the_best_direction": {"median_speed_km_per_s": 2.3, "median_lifetime_ps": 0.95, "percent_of_heat_capacity_that_carries_half_the_heat": 5.4}, "heat_carriers_along_the_worst_direction": {"median_speed_km_per_s": 1.7, "median_lifetime_ps": 8.4, "percent_of_heat_capacity_that_carries_half_the_heat": 0.17}, "frequency_below_which_heat_is_carried_cm-1": {"50%": 151, "90%": 415}, "percent_of_heat_by_frequency_cm-1": {"0 to 50": 27, "50 to 100": 14, "100 to 150": 9, "150 to 200": 5, "200 to 250": 6, "250 to 300": 8, "300 to 350": 14, "350 to 400": 5, "400 to 450": 5, "450 to 500": 3, "over 500": 3}, "percent_of_heat_by_branch": {"1": 6, "2": 9, "3": 11, "4": 3, "5": 2, "6": 1, "7 to 54": 68}, "modes_that_carry_the_most_heat": [{"branch": 3, "at": "q = (1/5, 0, 1/15)", "equivalent_wavevectors": 12, "frequency_cm-1": 40, "speed_km_per_s": 3.7, "lifetime_ps": 5.8, "percent_of_heat": 3.7}, {"branch": 3, "at": "q = (1/5, 0, 0)", "equivalent_wavevectors": 6, "frequency_cm-1": 29, "speed_km_per_s": 3.1, "lifetime_ps": 11, "percent_of_heat": 3.0}, {"branch": 2, "at": "q = (1/5, 0, 1/15)", "equivalent_wavevectors": 12, "frequency_cm-1": 26, "speed_km_per_s": 2.2, "lifetime_ps": 11, "percent_of_heat": 2.5}, {"branch": 3, "at": "q = (0, 0, 1/15)", "equivalent_wavevectors": 2, "frequency_cm-1": 33, "speed_km_per_s": 4.9, "lifetime_ps": 14, "percent_of_heat": 2.4}, {"branch": 2, "at": "q = (1/5, 0, 0)", "equivalent_wavevectors": 6, "frequency_cm-1": 18, "speed_km_per_s": 2.1, "lifetime_ps": 16, "percent_of_heat": 2.1}, {"branch": 1, "at": "q = (1/5, 0, 0)", "equivalent_wavevectors": 6, "frequency_cm-1": 17, "speed_km_per_s": 1.9, "lifetime_ps": 19, "percent_of_heat": 2.1}, {"branch": 1, "at": "q = (1/5, 0, 1/15)", "equivalent_wavevectors": 12, "frequency_cm-1": 21, "speed_km_per_s": 1.8, "lifetime_ps": 12, "percent_of_heat": 1.9}, {"branch": 36, "at": "q = (1/5, 0, 1/15)", "equivalent_wavevectors": 12, "frequency_cm-1": 347, "speed_km_per_s": 6.5, "lifetime_ps": 1.1, "percent_of_heat": 1.2}], "heat_capacity_weighted_anharmonic_linewidth_percent_of_frequency": 4.3, "cubic_forces_at_classical_thermal_displacements_percent_of_harmonic": 17, "four_phonon_percent_of_heat_carrying_phonons_scattering": 12, "tunnelling_percent_of_conductivity": 14}, "structure": {"cell": {"a": 9.467, "c": 3.717}, "sites": [["Cs", "3f", 0.4305, 0, 0], ["Al", "3g", 0.7828, 0, 0.5], ["F", "3f", 0.7908, 0, 0], ["F", "3g", 0.1546, 0, 0.5], ["F", "6k", 0.1572, 0.7357, 0.5]], "relaxed_in": "r²SCAN", "starting_structure": "a measured one from the Crystallography Open Database"}, "ground_state": {"method": "r²SCAN", "program": "dft", "energy_above_hull_meV_per_atom": 0, "magnetic_order": "none"}, "notes_on_the_results": {"notes": ["The conductivity would be 14% higher without four-phonon scattering, and 2% lower in the relaxation-time approximation.", "Our own correction for the longest sound waves, which phono3py's mesh samples poorly, gives 6% of the conductivity.", "The grains' walls are taken to scatter every phonon. The conductivity in grains includes 0.26 W/(m K) of tunnelling, which was calculated again with the walls' scattering added to the modes' widths. The values by axis within one grain include tunnelling.", "Tunnelling isn't calculated again for the mean values without four-phonon scattering and with one isotope of each element, but is held at 0.26 W/(m K).", "By the fitted force constants, the lowest optical mode at Γ is 51 cm⁻¹, moving the atoms mostly along c, with 99% of its kinetic energy on Cs; and the lowest mode of the waves that double the cell, at L, is 30 cm⁻¹, moving the atoms mostly perpendicular to c, with 88% of its kinetic energy on Cs and 12% on F. Under 40 cm⁻¹ the fit can be off by tens of cm⁻¹, and can hide a weak instability. A mode can be low because its atoms are heavy, so these shares needn't show which atom is held most loosely.", "At 300 K its phonons are strongly damped. Heat then also shifts their frequencies, which is left out, and can change the value by a third or more.", "A separate calculation of its harmonic spectrum, by frozen waves, found no imaginary mode at its own wavevectors."]}, "run_times": {"this_property": ["Drawing of randomly displaced supercells: 2 s on 4 vCPUs (Intel Xeon).", "r²SCAN single point, 82 runs: from 7 s (72 atoms, 4 k-points) to 22 s (90 atoms, 2×2×2 k-mesh) on 16 vCPUs (AMD EPYC), summing to 14 min.", "r²SCAN DFPT permittivity and Born charges with their ground state (18 atoms, 54 k-points, further k-points of its own for the field's response): 14 s on 16 vCPUs (AMD EPYC).", "phono3py and FourPhonon, phonon Boltzmann transport with three-phonon scattering and randomly sampled four-phonon processes, after a fit of force constants to given forces (18 atoms, 375 three-phonon q-points): 3.0 min on 16 vCPUs (Intel Xeon).", "Together these used 4.6 vCPU-hours."]}}